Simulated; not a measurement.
{"formula": "TiBr2", "space_group": "P-3m1", "property": "relaxed structure and ground state", "method": {"name": "PBE+D3", "program": "dft", "in_general": "The crystal is relaxed with density functional theory in a plane-wave PAW code, using PBE+D3, with spin. That is PBE, a GGA functional, with the D3(BJ) correction for dispersion forces. DFT starts from a learned potential's guess (PET-MAD or PET-OMat) where that lies near the starting structure, and from the starting structure too where the guess goes far. A few collinear magnetic orders are tried wherever a moment survives, and the relaxation keeps the starting symmetry unless such an order lowers it. All this is at 0 K, for perfectly ordered crystals, without zero-point energy, spin–orbit coupling or a Hubbard U.", "caveats": ["The ground state's runs didn't search the filling of the open d or f shell, so a state of lower energy, perhaps with a gap, may have been missed."]}, "caution": "Some of these results are doubtful; see the notes after them.", "structure": {"cell": {"a": 3.579, "c": 6.464}, "sites": [["Ti", "1a", 0, 0, 0], ["Br", "2d", "1/3", "2/3", 0.2534]], "relaxed_in": "PBE+D3", "starting_structure": "a calculated one from the Materials Project", "before_relaxation": {"space_group": "P-3m1", "cell": {"a": 3.881, "c": 6.424}, "sites": [["Ti", "1a", 0, 0, 0], ["Br", "2d", "1/3", "2/3", 0.2349]]}}, "values": {"volume_Å3_per_atom": 23.91, "density_g_per_cm3": 4.81, "formation_energy_eV_per_atom": -1.06, "band_gap_eV": 0.0, "magnetic_order": "antiferromagnetic", "net_spin_moment_μB_per_formula_unit": 0.0, "largest_atomic_spin_moment_μB": 1.26}, "measured": ["Measured at an unlisted temperature: a = 3.629 Å and c = 6.492 Å (Ehrlich et al., Zeitschrift für anorganische und allgemeine Chemie 312, 80, 1961; COD 1535971). The relaxed volume is 3.2% smaller. Only the cell is compared, since that entry's coordinates are uncertain."], "notes_on_the_results": {"notes": ["Relaxed TiBr₂: space group P-3m1, 3 atoms in the primitive cell, 23.91 Å³ per atom, 4.81 g/cm³", "Neighbours: Ti has 6 Br at 2.64 Å [TiBr₆ octahedron, angles 85 to 95°]. Br has 3 Ti at 2.64 Å. The shortest Ti–Ti distance is 3.58 Å.", "The strongest bonds, judged by their lengths, form layers, and the shortest contact between those is Br–Br at 3.80 Å.", "DFT ends in this structure both from the starting structure and from a learned potential's guess.", "Formation energy: −1.060 eV per atom, from ω-Ti (space group P6/mmm; PBE+D3 puts this form 15 meV per atom lower than hcp Ti) and solid Br₂ (space group Cmce).", "Magnetism: antiferromagnetic, with no net moment. Spins are opposed in 2/3 of the Ti–Ti pairs at 3.58 Å. The spins form (110) layers 1.8 Å apart, two up and two down. The moments within atomic spheres, whose radii are about 0.4 of each atom's shortest bond and so grow with it, are Ti ±1.26 μB.", "This is the lowest state found from 17 collinear starts. On the structure to which parallel spins first relaxed, rougher runs with fewer k-points give the states these energies in meV per Ti, by the share of Ti–Ti pairs that are opposed: 2/3 at 3.52 Å, 1/3 at 6.10 Å and all at 6.50 Å, −65; this order (2/3 at 3.52 Å, 1/3 at 6.10 Å and none at 6.50 Å), −63; 2/3 at 3.52 Å, 2/3 at 6.10 Å and all at 6.50 Å, −48; 2/3 at 3.52 Å, 2/3 at 6.10 Å and none at 6.50 Å, −45; parallel (0.9 μB on Ti), 0. With each relaxed and with the full k-points, this state lies 77 meV per Ti below parallel spins. The order that is lowest in the list ends 0.5 meV per Ti above this one. The list leaves out further states, from −33 up.", "By our own fit to the orders' energies, the Ti–Ti pairs at 3.52 Å favour opposed spins, yet this order has 1/3 of them parallel. So a non-collinear order, which this search leaves out, is likely to be lower on the undistorted crystal, although this order's distortion can make up for that.", "This order strains the crystal by up to 1.3% and shifts atoms by up to 0.10 Å, which is averaged out in the structure above. Before that averaging, Ti has 6 Br (4 at 2.62 and 2 at 2.67 Å).", "Band gap (PBE+D3): none, so it is a metal. The density of states at the Fermi level, averaged over about 0.1 eV, is 0.54 per eV per atom."]}, "run_times": {"this_calculation": ["PBE+D3 single point, 27 runs: from 2 s (3 atoms, 320 k-points, light settings) to 12 s (12 atoms, 80 k-points, spin-polarised, light settings) on 4 vCPUs, summing to 2.1 min.", "PBE+D3 relaxation, 6 runs (3 atoms, spin-polarised): from 4 s (240 k-points, 5 steps) to 8 s (648 k-points, 7 steps) on 4 vCPUs, summing to 38 s.", "PBE+D3 relaxation, 10 runs (spin-polarised): from 11 s (3 atoms, 3,600 k-points, 8 steps) to 55 s (12 atoms, 1,000 k-points, 2 steps) on 16 vCPUs, summing to 4.2 min.", "PBE+D3 single point with band energies (12 atoms, 1,000 k-points, bands at 243 k-points, spin-polarised): 49 s on 16 vCPUs (Intel Xeon).", "s-dftd3, D3 dispersion energies at several volumes (3 atoms): 1 s on 4 vCPUs (Intel Xeon).", "Together these used 91 vCPU-minutes."]}}